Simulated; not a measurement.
{"formula": "TlSnBr5", "space_group": "C2/c", "property": "relaxed structure and formation energy", "method": {"name": "r²SCAN+rVV10", "program": "our DFT code"}, "notes": ["The values with spin–orbit coupling rest on a further run, with no atom moved. All the others leave it out. In our tests on six compounds, our DFT code and VASP differed by 0.01 eV per atom on average in the coupling's effect on the formation energy.", "The hull is built from a list of measured and predicted phases of these elements, in the same method. Most of those were relaxed by a learned potential and then loosely by DFT, which in a few left the potential's cell as it was.", "Without spin–orbit coupling, which lowers free atoms of Tl, Pb, Bi and Po, the cohesive energy is too high.", "A label such as Br1 counts that element's sites, in the structure's order.", "The formation energy is relative to hcp Tl, grey Sn and solid Br₂.", "Our list of phases has no other structure of this formula, so none was compared.", "Without spin–orbit coupling, the gap in r²SCAN+rVV10 of a halide of Tl or Pb is typically about 10% too narrow."], "structure": {"cell": {"a": 8.45, "b": 11.497, "c": 9.828, "beta": 103.18}, "sites": [["Tl", "4e", 0, 0.4002, 0.25], ["Sn", "4a", 0, 0, 0], ["Br", "4e", 0, 0.1061, 0.25], ["Br", "8f", 0.1185, 0.1905, 0.614], ["Br", "8f", 0.2087, 0.4182, 0.9829]], "relaxed_in": "r²SCAN+rVV10", "before_relaxation": {"source": "a calculated one from the Alexandria database", "space_group": "C2/c", "cell": {"a": 8.506, "b": 12.674, "c": 10.063, "beta": 103.66}, "sites": [["Tl", "4e", 0, 0.387, 0.25], ["Sn", "4a", 0, 0, 0], ["Br", "4e", 0, 0.0954, 0.25], ["Br", "8f", 0.108, 0.1799, 0.6055], ["Br", "8f", 0.2014, 0.4319, 0.9733]]}}, "values": {"formation_energy_eV_per_atom": -0.784, "energy_above_hull_meV_per_atom": 58, "cohesive_energy_eV_per_atom": 2.67, "band_gap_eV": 1.8, "gap_is_direct": false, "least_direct_gap_eV": 1.81, "density_g_per_cm3": 5.16, "volume_Å3_per_atom": 33.2, "magnetic_order": "none", "formation_energy_with_spin_orbit_eV_per_atom": -0.756, "band_gap_with_spin_orbit_eV": 1.77, "least_direct_gap_with_spin_orbit_eV": 1.78, "dimensions_of_bonding": 3, "is_polar": false, "nearest_neighbours_Å": {"Sn–Br": 2.56, "Tl–Br": 3.3}, "neighbours": {"Tl": "7 Br at 3.30 to 3.49 Å", "Sn": "6 Br (2 at 2.56, 2 at 2.60 and 2 at 2.74 Å) [SnBr₆ octahedron, angles 86 to 94°]", "Br1": "2 Sn at 2.74 Å (127° apart) and 1 Tl at 3.38 Å", "Br2": "1 Sn at 2.56 Å and 1 Tl at 3.36 Å (Sn–Br–Tl 99°)", "Br3": "1 Sn at 2.60 Å and 2 Tl at 3.30 and 3.49 Å"}, "lowest_mixture_of_other_formulas": [{"formula": "Tl2SnBr6", "space_group": "P2_1/c", "share_of_atoms": 0.643, "formation_energy_eV_per_atom": -0.897, "structure_is_from": "Alexandria"}, {"formula": "SnBr4", "space_group": "P2_1/c", "share_of_atoms": 0.357, "formation_energy_eV_per_atom": -0.744, "structure_is_from": "the Materials Project"}], "energy_above_that_mixture_meV_per_atom": 58}, "notes_on_the_results": {"notes": ["DFT reaches this structure both by itself and after a learned potential has taken the relaxation's first steps. No distortion of lower symmetry was looked for, except any that an order of spins or orbitals brings, so the crystal may be unstable against one.", "Through its 7 Br, Tl shares edges with 2 Tl and 2 Sn, and corners with 4 Sn. Through its 6 Br, Sn shares edges with 2 Tl, and corners with 4 Tl and 2 Sn (Sn–Br–Sn 127°).", "No moments survive from a start with parallel spins.", "The band gap is indirect, from a point near k = (0.13, 0.06, −0.22) to a point near k = (0.2, 0.06, −0.12). At their nearest, the two edges' k-points lie 0.09 Å⁻¹ apart. The least direct gap lies at a point near k = (0.13, 0, −0.13). Here k is in the reciprocal axes of the conventional cell."], "on_the_method": {"known_error": "On compounds with a large volume per atom in our tests, it missed measured formation enthalpies by 0.06 eV per atom and volumes by 1.7% on average. Its competing phases and elements may have used any of our builds. Put on one zero, their energies agreed within 0.13 meV per atom in nine of ten, but about one magnetic run in fifty ended in another state."}}, "run_times": {"relaxation_and_ground_state": ["The learned potential PET-MAD, first guess at the structure, which DFT may not use (14 atoms): 13 s on 4 vCPUs (Intel Xeon).", "Our DFT code, r²SCAN+rVV10 single point, 3 runs (14 atoms): from 15 s (18 k-points) to 28 s (24 k-points, spin-polarised) on 4 vCPUs (Intel Xeon), summing to 69 s.", "Our DFT code, r²SCAN+rVV10 relaxation, 4 runs (14 atoms): from 10 s (18 k-points, 2 steps) to 17 s (24 k-points, 8 steps) on 16 vCPUs (Intel Xeon), summing to 51 s.", "Our DFT code, r²SCAN+rVV10 single point with band energies, 2 runs (14 atoms, 24 k-points): 8 s (bands at 26 k-points) and 12 s (bands at 56 k-points) on 16 vCPUs (Intel Xeon).", "Our DFT code, r²SCAN+rVV10 single point with band energies (14 atoms, 24 k-points, bands at 10 k-points): 22 s on 4 vCPUs (Intel Xeon).", "Our DFT code, r²SCAN+rVV10+SOC single point with band energies (14 atoms, 18 k-points, bands at 13 k-points): 23 s on 16 vCPUs (Intel Xeon).", "Together these used 32 vCPU-minutes."]}}